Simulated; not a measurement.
{"formula": "Ba2Sr2Pt3", "space_group": "C2/m", "property": "optical response and colour of a metal", "method": {"name": "r²SCAN", "program": "dft", "known_error": "In our tests on 21 metals, its reflectance near 633 nm missed the measured one by 4 percentage points in the median, but by 19 to 28 in copper, TiN and AuAl₂, and in an earlier test by 38 in VN."}, "notes": ["The spectrum is that of independent particles, without local fields or spin–orbit coupling. The free electrons' damping isn't calculated, but taken as 0.1 eV. The transitions between bands are smeared by 0.1 eV, and their lifetimes, which would smooth peaks and dips, are left out.", "A reflectance is a flat surface's at normal incidence, and the colour is that of its mirror reflection in daylight. They and ε are means over polarisations. The film is free-standing and has that mean ε, and the sunlight is AM1.5G. The sphere is far smaller than the wavelength, and a value for a range is a mean over photon energy. The dip is the lowest clear local minimum from 390 to 750 nm, and its place is only rough.", "The lowest plasmon is taken as the first energy at which ε₁ rises through zero with an ε₂ under 2, or under 5 if that zero is sharp. The strongest peak of energy loss can lie far higher. Over 8 eV ε₁ often grazes zero, so the plasmon can be many eV wide, and another zero could have counted. Its energy hasn't been tested against measurement."], "structure": {"cell": {"a": 15.996, "b": 4.872, "c": 5.897, "beta": 105.29}, "sites": [["Ba", "4i", 0.3609, 0, 0.9256], ["Sr", "4i", 0.114, 0, 0.5511], ["Pt", "2a", 0, 0, 0], ["Pt", "4i", 0.2702, 0, 0.3561]], "relaxed_in": "r²SCAN", "starting_structure": "a calculated one from the Alexandria database"}, "values": {"unscreened_plasma_energy_of_free_electrons_eV": 1.95, "least_unscreened_plasma_energy_over_polarisations_eV": 1.68, "polarisation_of_plasmon_and_onset": "in the direction in which the crystal conducts best", "lowest_plasmon_eV": 9.24, "interband_onset_eV": null, "reflectance_percent": {"450 nm": 39, "550 nm": 33, "633 nm": 33, "650 nm": 34}, "permittivity_at_633_nm": {"ε1": 2.9, "ε2": 8.6}, "dip_in_reflectance": {"wavelength_nm": 610, "reflectance_percent": 32}, "interband_ε2": {"0.5 eV": 36, "0.75 eV": 28, "1 eV": 20, "1.25 eV": 13, "1.5 eV": 11, "2 eV": 8.4, "3 eV": 9.7, "5 eV": 5.1}, "colour_CIELAB": {"L*": 65, "a*": 1, "b*": -7, "C*": 7}, "sunlight_absorbed_by_an_opaque_piece_percent": 57, "daylight_through_a_10_nm_film_percent": 44, "width_of_hyperbolic_range_eV": 0.0, "absorption_of_a_small_sphere_in_water_um2_per_um3": {"400 to 700 nm": 17, "700 to 1350 nm": 9.8}, "mean_interband_ε2_from_800_to_2500_nm": 21}, "ground_state": {"method": "r²SCAN", "program": "dft", "energy_above_hull_meV_per_atom": 84, "magnetic_order": "none"}, "notes_on_the_results": {"notes": ["The free electrons' plasma energy is 1.95 eV (2.3 at 15° from a, 1.9 along b and 1.7 at 31° from c). The plasmon is given for light polarised in the direction in which the crystal conducts best. That polarisation's ε₁ first rises through zero at 0.45 eV, but with an ε₂ of 45 that is too damped to count as a plasmon. The lowest zero that is sharp, or has little loss, is the plasmon at 9.24 eV.", "Up to 8 eV, the mean ε₂ of the transitions between bands has a local peak of 11 at 2.6 eV. For light polarised in the direction in which the crystal conducts best, the ε₂ of the transitions between bands is already over 1 at 0.3 eV, the lowest energy that is looked at, so no onset is given. A clear window, in which it stays under 1 just above the plasmon, is looked for only where the plasmon lies under 5 eV.", "At 633 nm, by axis, ε is 1.9 + 8.1i at 18° from c, 3.2 + 13i along b and 3.6 + 4.7i at 33° from a. Depending on the polarisation, the reflectance runs from 20 to 43%, a contrast of 23 points.", "Between 0.5 and 5 eV, a small sphere of it in water absorbs with its most prominent peak at 1.80 eV, where its cross-section for each volume is 16 μm² per μm³ and ε is 0.82 + 4.8i for the polarisation that absorbs most. By 5 eV that cross-section has risen further, to 84. The sphere's plasmon needs ε₁ near −3.5 and a small ε₂.", "From 0.62 eV to 1.75 eV, ε₁ is negative for one polarisation and positive for another, and that is the widest of several such stretches. But to count as hyperbolic it has to be larger in size than ε₂ in both, and no such range is 0.05 eV wide. Within that stretch it comes nearest at 1.34 eV, where ε is −3.3 + 11i at 10° from a and 3.4 + 10i at 26° from c."]}, "run_times": {"this_property": ["r²SCAN single point with independent-particle optics (7 atoms, 280 k-points, 140-point k-mesh for the optics, 143 bands, k·p interpolation between the k-points): 2.8 min on 4 vCPUs (Intel Xeon)."]}}